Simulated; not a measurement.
{"case": "N in place of Ge or Si at the interface of C49-TiSi₂(010) on Si₀.₅Ge₀.₅(001)", "method": "The results below are calculated by density functional theory, and not measured. Each follows the name of its functional. The learned potential PET-MAD relaxed 349 starting structures. From its lowest, undistorted sites and displacements of the best, r²SCAN in our DFT code (PAW, 500 eV, Gaussian smearing of 0.1 eV) relaxed 39 to 0.02 eV/Å on a shifted 3×3 k-mesh, and gave the listed sites' values on 5×5. The slab has a dipole correction. Its two ends are held, at the distance that PET-MAD's relaxation or else the clean cell gave, unless r²SCAN's stress across it was over 0.3 GPa and so reset that. HSE06, also in our DFT code, ran on the whole cell at r²SCAN's structures. Its value is its difference from r²SCAN on 3×3, added to r²SCAN's. Taking that on 2×2 instead moves the energies and shifts that are given by up to 0.05 eV. For 5 of HSE06's sites our DFT code warned that a state with a gap or unpaired electrons might lie lower, which wasn't pursued. Band edges are the bulk crystal's in the same functional, placed in the cell by the potential at its atoms. For the lower density, only each region's lowest site, and any undistorted rival of a distorted one, were relaxed again by r²SCAN in a wider cell, with spin where they had it and values on 3×3. The meshes leave a change of under about 0.03 eV between the densities unresolved. A site has spin only where a moment is given. Nothing has spin–orbit coupling.", "check_against_measurements": "This method failed its check against measurements: r²SCAN missed 14 segregation and partition energies at silicides and germanides by 0.46 eV (root mean square), against 0.28 eV for guessing zero, though nearly all of those rest on one study each and about half weren't at equilibrium. Its shifts at the lowest site missed 22 measured changes in the effective barrier, mostly at unknown densities of dopant, by 0.26 eV, against 0.29 eV for guessing no change, and had the right sign for only 11 of the 15 that were 0.1 eV or more. No measurement tested the segregation energy from the semiconductor's interior, which site is lowest, the barriers themselves, or any value in HSE06 or at the lower density.", "numerical_checks": "In 24 cases at contacts, r²SCAN single points in VASP came within 0.08 eV of our DFT code's for one segregation energy each and any shift, and a finer k-mesh moved those by up to 0.04 eV. A longer search found no lower site for that energy but for a form of Se in Si that only a dense sheet can take. A slab thinner by a fifth moved four dopants' energies at one contact by up to 0.07 eV from the semiconductor's interior and 0.13 eV from the metal's.", "limits": "This is one ordered interface at 0 K, with one dopant atom in each cell. It has no steps, dislocations, vacancies, clusters or second phases, which can dominate a real sample, and nothing tests whether so much of the dopant would dissolve.", "interface": "Calculated figures here are r²SCAN's, unless another method is named. C49-TiSi₂ (space group Cmcm, with a = 3.53, b = 13.52 and c = 3.57 Å before straining) is laid with its (010) face on Si₀.₅Ge₀.₅(001), and its [1 0 1] direction along the semiconductor's [2 1 0]. The semiconductor has r²SCAN's own lattice, and the contact is strained to fit it, by −1.0% both along that direction and across it, with a shear strain of 0.5%. That leaves it under a mean compression of 2.8 GPa, which a relaxed film lacks. That stress raises a dopant's energy inside the contact by about 0.09 eV for each 5 Å³ that it adds, and does the opposite for one that shrinks the crystal. This orientation was picked because it fits a small cell, and needn't be the one in which a real film grows. The SiGe is an ordered stand-in for the random alloy, in which every atom has two Si and two Ge neighbours. The Si₀.₅Ge₀.₅ ends in a plane of 2 Si and 2 Ge, with 1 bond between those atoms. The next plane has 5 Si, and the one over it 5 Ti. The bonds from the semiconductor to the contact, up to 1.2 times the sum of the covalent radii, are 3 Ge–Si of 2.45 to 2.68 Å, 2 Si–Si of 2.37 to 2.39 Å, 2 Si–Ti of 2.64 to 2.83 Å and 2 Ge–Ti of 2.68 to 2.81 Å. The slab has 29 Å of the semiconductor under 17 Å of the contact. The contact's far face is held on the strained crystal's sites, and is bare. Hydrogen closes every bond of the semiconductor's far face. The learned potential PET-MAD searched over where each crystal ends and how the two lie, with single atoms of Ti and Si added or removed, and r²SCAN relaxed 10 of its lowest structures. The lowest of those was taken. Short anneals with that potential then found no lower arrangement of the same atoms, and in r²SCAN another is only 0.16 eV higher. The search may have missed a lower structure, and kept only abrupt ones, so any mixing or further reaction of the two crystals is left out. The structure wasn't compared with a measured one.", "definitions": "The segregation energy is that of the cell with N on the lowest site found at the interface, less that with it on the lowest found in one side's interior, both in place of Ge or Si. It is negative where the dopant prefers the interface, which reaches from about 4.0 Å under the boundary to 4.6 Å over it. The boundary is the height at which Si₀.₅Ge₀.₅, below, meets C49-TiSi₂. The energies in sites count from that lowest site at the interface. Every cell is neutral and has one dopant, so in an interior too the dopants form a sheet. Its carriers can pass to the other side, 1 to 2 nm away, so that reference isn't a bulk crystal's at a set Fermi level. The shift is the doped cell's barrier for electrons less the clean cell's, from the electrostatic potential at the deep atoms of each side, so that it includes any band bending in the first 1 to 2 nm. The barrier for holes changes by as much the other way. A barrier lies between the Fermi level and a band edge of bulk Si₀.₅Ge₀.₅, and is negative where the Fermi level is in that band. N was also tried in place of Ti or as an interstitial, with DFT only where the potential put that near the lowest. Sites that replace different atoms are compared at the chemical potentials that the crystals Si, Ge and TiSi₂ set.", "warnings": ["Some of these results are doubtful; see the notes after them."], "dopant_density_in_1e14_per_cm2": 1.62, "segregation_energy_eV": {"from the interior of Si₀.₅Ge₀.₅": {"r2SCAN": -2.5, "HSE06": -2.44}, "from the interior of C49-TiSi₂": {"r2SCAN": -2.27, "HSE06": -2.35}}, "electron_barrier_shift_eV": {"r2SCAN": -0.02, "HSE06": -0.01}, "lowest_site_at_the_interface": {"relaxed_in": "r2SCAN", "place": "the first atomic layer of C49-TiSi₂", "sort": "in place of Si", "height_over_the_boundary_A": 0.8, "neighbours": "1 Si at 1.73 Å and 3 Ti at 2.18 to 2.59 Å", "replaces_atom": 100}, "partition_energy_eV": {"inside C49-TiSi₂ less inside Si₀.₅Ge₀.₅": {"r2SCAN": -0.23, "HSE06": -0.08}}, "barriers_eV": {"r2SCAN": {"clean": {"for electrons": 0.39, "for holes": 0.2}, "doped": {"for electrons": 0.37, "for holes": 0.22}}, "HSE06": {"clean": {"for electrons": 0.53, "for holes": 0.4}, "doped": {"for electrons": 0.52, "for holes": 0.41}}}, "at_a_lower_density_in_r2SCAN": {"dopant_density_in_1e14_per_cm2": 0.81, "segregation_energy_eV": {"from the interior of Si₀.₅Ge₀.₅": -2.48, "from the interior of C49-TiSi₂": -2.23}, "electron_barrier_shift_eV": 0.02, "neighbours_at_the_interface": "1 Si at 1.74 Å and 2 Ti at 2.11 to 2.23 Å"}, "over_all_sorts_of_site_in_r2SCAN": {"lowest_sort": {"at the interface": "as an interstitial", "inside Si₀.₅Ge₀.₅": "as an interstitial", "inside C49-TiSi₂": "as an interstitial"}, "segregation_energy_eV": {"from the interior of Si₀.₅Ge₀.₅": -2.35, "from the interior of C49-TiSi₂": -2.17}, "electron_barrier_shift_eV": 0.06}, "sites": [{"relaxed_in": "r2SCAN", "place": "the interior of Si₀.₅Ge₀.₅", "sort": "in place of Ge", "height_over_the_boundary_A": -16.3, "neighbours": "2 Si at 1.81 to 1.84 Å and 1 Ge at 2.14 Å", "replaces_atom": 46, "moved_off_that_site_A": 0.4, "counts_as_the_interface": false, "energy_eV": {"r2SCAN": 2.5, "HSE06": 2.44}}, {"relaxed_in": "r2SCAN", "place": "the interior of Si₀.₅Ge₀.₅", "sort": "in place of Ge", "height_over_the_boundary_A": -16.0, "neighbours": "2 Si at 1.81 to 1.84 Å and 1 Ge at 2.15 Å", "replaces_atom": 46, "moved_off_that_site_A": 0.4, "counts_as_the_interface": false, "energy_eV": {"r2SCAN": 2.5}}, {"relaxed_in": "r2SCAN", "place": "the interior of Si₀.₅Ge₀.₅", "sort": "as an interstitial", "height_over_the_boundary_A": -12.7, "neighbours": "2 Si at 1.63 Å", "counts_as_the_interface": false, "energy_eV": {"r2SCAN": 1.76}, "raises_the_upper_ends_levels_against_the_lowers_by_eV": {"r2SCAN": -0.29}}, {"relaxed_in": "r2SCAN", "place": "the sixth atomic layer of Si₀.₅Ge₀.₅", "sort": "in place of Ge", "height_over_the_boundary_A": -7.7, "neighbours": "2 Si at 1.81 to 1.85 Å and 1 Ge at 2.14 Å", "replaces_atom": 74, "counts_as_the_interface": false, "energy_eV": {"r2SCAN": 2.49}}, {"relaxed_in": "r2SCAN", "place": "the third atomic layer of Si₀.₅Ge₀.₅", "sort": "in place of Si", "height_over_the_boundary_A": -4.1, "neighbours": "2 Si at 1.77 to 1.79 Å and 1 Ge at 2.03 Å", "replaces_atom": 79, "moved_off_that_site_A": 0.6, "largest_move_of_another_atom_A": 1.3, "counts_as_the_interface": true, "energy_eV": {"r2SCAN": 1.17, "HSE06": 0.88}, "electron_barrier_shift_eV": {"r2SCAN": -0.01, "HSE06": 0.02}}, {"relaxed_in": "r2SCAN", "place": "the first atomic layer of Si₀.₅Ge₀.₅", "sort": "in place of Si", "height_over_the_boundary_A": -1.3, "neighbours": "2 Si at 1.77 to 1.78 Å and 1 Ge at 1.98 Å", "replaces_atom": 95, "moved_off_that_site_A": 0.9, "counts_as_the_interface": true, "energy_eV": {"r2SCAN": 0.6}, "electron_barrier_shift_eV": {"r2SCAN": -0.02}}, {"relaxed_in": "r2SCAN", "place": "the first atomic layer of Si₀.₅Ge₀.₅", "sort": "in place of Ge", "height_over_the_boundary_A": -1.2, "neighbours": "2 Si at 1.77 to 1.82 Å and 1 Ge at 1.91 Å", "replaces_atom": 84, "moved_off_that_site_A": 0.6, "largest_move_of_another_atom_A": 0.8, "counts_as_the_interface": true, "energy_eV": {"r2SCAN": 0.48}, "electron_barrier_shift_eV": {"r2SCAN": 0.01}}, {"relaxed_in": "r2SCAN", "place": "the interface", "sort": "as an interstitial", "height_over_the_boundary_A": 0.5, "neighbours": "2 Si at 1.74 to 1.76 Å and 2 Ti at 2.12 Å", "counts_as_the_interface": true, "energy_eV": {"r2SCAN": -0.58, "HSE06": -0.72}, "electron_barrier_shift_eV": {"r2SCAN": 0.06, "HSE06": 0.08}}, {"relaxed_in": "r2SCAN", "place": "the first atomic layer of C49-TiSi₂", "sort": "in place of Si", "height_over_the_boundary_A": 0.8, "neighbours": "1 Si at 1.73 Å and 3 Ti at 2.18 to 2.59 Å", "replaces_atom": 100, "counts_as_the_interface": true, "energy_eV": {"r2SCAN": 0.0, "HSE06": 0.0}, "electron_barrier_shift_eV": {"r2SCAN": -0.02, "HSE06": -0.01}}, {"relaxed_in": "r2SCAN", "place": "the first atomic layer of C49-TiSi₂", "sort": "in place of Si", "height_over_the_boundary_A": 0.9, "neighbours": "1 Ge at 1.89 Å and 4 Ti at 2.16 to 2.54 Å", "replaces_atom": 124, "counts_as_the_interface": true, "energy_eV": {"r2SCAN": 0.42}, "electron_barrier_shift_eV": {"r2SCAN": 0.01}}, {"relaxed_in": "r2SCAN", "place": "the interior of C49-TiSi₂", "sort": "in place of Si", "height_over_the_boundary_A": 7.1, "neighbours": "2 Si at 1.76 to 1.91 Å and 4 Ti at 2.34 to 2.39 Å", "replaces_atom": 136, "moved_off_that_site_A": 0.9, "largest_move_of_another_atom_A": 0.6, "counts_as_the_interface": false, "energy_eV": {"r2SCAN": 2.27, "HSE06": 2.35}}, {"relaxed_in": "r2SCAN", "place": "the interior of C49-TiSi₂", "sort": "in place of Si", "height_over_the_boundary_A": 7.5, "neighbours": "2 Si at 1.88 to 1.91 Å and 3 Ti at 2.10 to 2.23 Å", "replaces_atom": 136, "moved_off_that_site_A": 0.8, "counts_as_the_interface": false, "energy_eV": {"r2SCAN": 2.36}}, {"relaxed_in": "r2SCAN", "place": "the interior of C49-TiSi₂", "sort": "as an interstitial", "height_over_the_boundary_A": 12.3, "neighbours": "3 Si at 1.87 to 1.90 Å and 2 Ti at 1.97 Å", "counts_as_the_interface": false, "energy_eV": {"r2SCAN": 1.58}}], "change_in_an_electrons_potential_energy": {"about": "In r²SCAN, with the dopant on that lowest site: the median over the other atoms in slices of 4 Å, against the deep atoms of Si₀.₅Ge₀.₅.", "height_over_the_boundary_A": [-29, -26, -22, -18, -13, -10, -6, -2, 3, 7, 10, 14, 17], "eV": [0.0, 0.0, 0.0, 0.0, 0.0, 0.0, 0.0, -0.01, 0.0, 0.02, 0.02, 0.02, 0.02]}, "structures": {"about": "Cartesian positions in Å, both relaxed in r²SCAN. The doped one has the lowest site at the interface, and began from PET-MAD's relaxed structure. Atoms count from 1.", "cell": [[5.5488, 5.5488, 0.0], [-5.5488, 5.5488, 0.0], [0.0, 0.0, 61.5649]], "boundary_z": 37.86, "held_atoms": [1, 2, 3, 5, 17, 18, 19, 21, 33, 34, 35, 36, 37, 38, 39, 40, 141, 143, 144, 149, 151, 152, 157, 159, 160, 165, 167, 168, 173, 175, 176], "clean": ["Si -1.582 3.877 7.877", "Ge 1.146 6.705 7.832", "Si -0.002 8.294 9.186", "Si -1.340 6.912 10.558", "Ge -2.709 5.556 9.133", "Ge -4.159 4.162 10.533", "Si -0.030 11.051 11.935", "Si -1.361 9.669 13.323", "Ge -2.748 8.291 11.929", "Ge 1.350 1.354 13.316", "Si -0.029 2.739 14.712", "Si 4.187 6.904 16.099", "Ge 2.804 5.519 14.704", "Ge 1.355 4.133 16.095", "Si -0.030 5.520 17.485", "Ge -2.745 2.747 17.486", "Si -1.583 9.426 7.876", "Ge 1.146 1.156 7.832", "Si -0.001 2.745 9.186", "Si -1.340 1.363 10.557", "Ge 2.839 5.557 9.132", "Ge 1.390 4.162 10.533", "Si -0.029 5.502 11.935", "Si -1.361 4.120 13.323", "Ge 2.800 8.291 11.928", "Ge 1.351 6.903 13.316", "Si -0.029 8.288 14.711", "Si -1.362 6.904 16.097", "Ge -2.745 5.518 14.704", "Ge 1.355 9.681 16.096", "Si -0.030 11.068 17.487", "Ge -2.745 8.295 17.484", "H -2.648 2.873 7.648", "H -1.130 4.266 6.517", "H 0.110 5.599 7.601", "H 1.552 7.171 6.435", "H -2.649 8.422 7.647", "H -1.129 9.815 6.517", "H -5.438 5.599 7.603", "H 1.552 1.621 6.434", "Si -1.361 4.136 18.875", "Ge 1.353 6.910 18.874", "Si -0.031 8.298 20.265", "Si -1.362 6.913 21.655", "Ge -2.745 5.525 20.263", "Ge 1.354 9.689 21.651", "Si 5.518 5.531 23.037", "Si -1.360 9.697 24.429", "Ge -2.746 8.302 23.046", "Ge 1.349 1.367 24.432", "Si -0.033 2.757 25.822", "Si -1.364 1.373 27.217", "Ge 2.805 5.535 25.821", "Ge 1.354 4.148 27.205", "Si -0.034 5.550 28.578", "Ge -2.742 2.758 28.618", "Si -1.362 9.683 18.875", "Ge 1.354 1.362 18.874", "Si -0.029 2.751 20.263", "Si -1.362 1.365 21.648", "Ge 2.802 5.523 20.263", "Ge 1.354 4.139 21.656", "Si -0.031 5.529 23.046", "Si -1.365 4.140 24.431", "Ge -2.745 2.753 23.038", "Ge 1.356 6.920 24.431", "Si -0.026 8.314 25.817", "Si -1.363 6.923 27.187", "Ge -2.753 5.525 25.819", "Ge 1.352 9.695 27.227", "Si 5.511 5.539 28.615", "Ge -2.743 8.301 28.581", "Si -1.349 4.174 29.978", "Ge 1.338 6.918 29.994", "Si -0.038 8.316 31.386", "Si -1.367 6.929 32.778", "Ge -2.742 5.541 31.379", "Ge 1.355 9.706 32.771", "Si -0.046 0.081 34.066", "Si 4.239 4.278 35.501", "Ge -2.695 8.297 34.242", "Ge 1.319 1.363 35.595", "Si 0.000 2.793 37.016", "Ge 2.780 5.544 36.977", "Si -1.378 9.682 29.986", "Ge 1.362 1.386 29.989", "Si -0.005 2.806 31.364", "Si -1.366 1.388 32.647", "Ge 2.767 5.500 31.374", "Ge 1.348 4.147 32.866", "Si -0.097 5.554 34.225", "Si -1.397 4.051 35.541", "Ge 2.817 8.243 34.088", "Ge 1.342 6.957 35.579", "Si 0.414 8.819 36.805", "Ge -3.251 5.007 36.818", "Ti 1.372 9.676 39.329", "Ti -0.823 8.578 43.480", "Si 1.387 9.680 44.101", "Si -0.865 8.562 38.808", "Si 0.834 8.005 41.447", "Si -0.272 10.240 41.442", "Ti -3.046 7.458 39.523", "Ti 0.282 0.792 43.486", "Si -3.049 7.454 44.080", "Si 0.173 0.846 38.847", "Si -3.610 5.803 41.442", "Si 0.833 2.465 41.477", "Ti -0.785 3.019 39.524", "Ti 2.491 7.469 43.488", "Si -0.835 3.016 44.086", "Si 2.590 7.430 38.870", "Si 4.160 6.902 41.475", "Si -2.504 3.566 41.447", "Ti 3.556 5.240 39.526", "Ti 1.388 4.129 43.513", "Si 3.609 5.245 44.085", "Si 1.386 4.123 38.400", "Si 3.037 3.569 41.476", "Si 1.943 5.793 41.482", "Ti 0.274 6.353 39.535", "Ti -1.952 5.231 43.478", "Si 0.273 6.354 44.080", "Si -1.919 5.229 38.910", "Si -0.261 4.691 41.480", "Si -1.388 6.906 41.473", "Ti -3.608 5.793 46.298", "Si -0.280 10.235 45.687", "Ti 3.052 3.575 46.294", "Si 0.834 2.462 45.677", "Ti -0.277 4.685 46.294", "Si -2.495 3.575 45.687", "Ti 4.161 6.905 46.295", "Si 1.940 5.799 45.677", "Ti 0.832 8.016 46.297", "Si -1.388 6.904 45.679", "Ti -0.278 10.235 50.282", "Si -3.607 5.796 50.946", "Si 1.387 9.679 48.298", "Si 0.278 0.801 48.299", "Ti -3.052 7.461 53.073", "Si 0.277 0.802 52.583", "Si -3.607 5.796 55.065", "Si 0.832 2.467 55.065", "Ti 0.832 2.466 50.280", "Si 3.051 3.576 50.946", "Si -3.052 7.460 48.296", "Si 1.387 4.131 48.296", "Ti 3.606 5.241 53.073", "Si 1.387 4.131 52.585", "Si 3.051 3.577 55.065", "Si 1.942 5.796 55.065", "Ti -2.498 3.576 50.282", "Si -0.278 4.686 50.946", "Si -0.832 3.021 48.296", "Si -1.941 5.240 48.298", "Ti 0.277 6.351 53.073", "Si -1.943 5.241 52.583", "Si -0.278 4.686 55.065", "Si -1.388 6.906 55.065", "Ti 1.942 5.795 50.280", "Si 4.161 6.905 50.946", "Si 3.606 5.241 48.296", "Si 2.496 7.460 48.298", "Ti -0.833 3.022 53.073", "Si 2.496 7.461 52.583", "Si 4.161 6.906 55.065", "Si -2.498 3.576 55.065", "Ti -1.388 6.905 50.281", "Si 0.832 8.015 50.946", "Si 0.277 6.350 48.295", "Si -0.834 8.570 48.298", "Ti 1.387 9.680 53.073", "Si -0.833 8.570 52.583", "Si 0.832 8.016 55.065", "Si -0.278 10.235 55.065"], "doped": ["Si -1.582 3.877 8.019", "Ge 1.146 6.705 7.974", "Si -0.002 8.294 9.329", "Si -1.356 6.921 10.700", "Ge -2.709 5.556 9.275", "Ge -4.175 4.173 10.674", "Si -0.058 11.055 12.076", "Si -1.403 9.680 13.463", "Ge -2.777 8.294 12.070", "Ge 1.309 1.366 13.457", "Si -0.082 2.747 14.852", "Si 4.121 6.918 16.238", "Ge 2.752 5.525 14.844", "Ge 1.289 4.148 16.235", "Si -0.107 5.530 17.626", "Ge -2.823 2.756 17.625", "Si -1.583 9.426 8.019", "Ge 1.146 1.156 7.975", "Si -0.001 2.745 9.328", "Si -1.356 1.372 10.699", "Ge 2.839 5.557 9.275", "Ge 1.374 4.173 10.674", "Si -0.058 5.506 12.077", "Si -1.403 4.130 13.463", "Ge 2.772 8.294 12.069", "Ge 1.309 6.915 13.457", "Si -0.082 8.296 14.852", "Si -1.428 6.917 16.237", "Ge -2.798 5.524 14.844", "Ge 1.290 9.697 16.236", "Si -0.107 11.079 17.627", "Ge -2.823 8.305 17.623", "H -2.648 2.873 7.790", "H -1.130 4.266 6.659", "H 0.110 5.599 7.744", "H 1.552 7.171 6.577", "H -2.649 8.422 7.789", "H -1.129 9.815 6.659", "H -5.438 5.599 7.745", "H 1.552 1.621 6.577", "Si -1.451 4.152 19.014", "Ge 1.263 6.928 19.014", "Si -0.132 8.313 20.403", "Si -1.477 6.934 21.791", "Ge -2.847 5.538 20.401", "Ge 1.239 9.711 21.789", "Si 5.392 5.547 23.177", "Si -1.499 9.719 24.568", "Ge -2.871 8.318 23.183", "Ge 1.212 1.392 24.570", "Si -0.183 2.780 25.955", "Si -1.528 1.404 27.346", "Ge 2.653 5.555 25.955", "Ge 1.190 4.177 27.339", "Si -0.206 5.567 28.719", "Ge -2.915 2.780 28.753", "Si -1.452 9.700 19.013", "Ge 1.263 1.381 19.013", "Si -0.131 2.765 20.404", "Si -1.477 1.385 21.788", "Ge 2.700 5.536 20.401", "Ge 1.239 4.161 21.795", "Si -0.158 5.547 23.182", "Si -1.505 4.166 24.566", "Ge -2.873 2.769 23.176", "Ge 1.214 6.946 24.568", "Si -0.179 8.332 25.959", "Si -1.529 6.948 27.332", "Ge -2.903 5.544 25.957", "Ge 1.188 9.723 27.364", "Si 5.333 5.568 28.742", "Ge -2.924 8.327 28.721", "Si -1.536 4.198 30.121", "Ge 1.156 6.946 30.129", "Si -0.231 8.356 31.502", "Si -1.579 6.988 32.885", "Ge -2.940 5.578 31.503", "Ge 1.155 9.741 32.888", "Si -0.243 0.084 34.209", "Si 4.014 4.303 35.644", "Ge -2.918 8.323 34.376", "Ge 1.085 1.398 35.726", "Si -0.209 2.903 37.079", "Ge 2.524 5.615 37.005", "Si -1.565 9.724 30.114", "Ge 1.162 1.420 30.125", "Si -0.219 2.818 31.520", "Si -1.591 1.407 32.826", "Ge 2.569 5.524 31.517", "Ge 1.132 4.175 32.998", "Si -0.327 5.607 34.316", "Si -1.629 4.146 35.650", "Ge 2.577 8.295 34.249", "Ge 1.031 7.040 35.706", "Si 0.007 8.771 37.097", "Ge -3.476 5.064 36.998", "Ti 1.293 9.526 39.438", "Ti -0.785 8.567 43.533", "Si 1.434 9.674 44.097", "N -0.558 8.457 38.707", "Si 0.883 7.991 41.522", "Si -0.212 10.209 41.507", "Ti -2.847 7.536 39.491", "Ti 0.334 0.787 43.480", "Si -3.011 7.448 44.087", "Si 0.347 0.820 38.987", "Si -3.541 5.780 41.397", "Si 0.910 2.458 41.466", "Ti -0.754 2.996 39.551", "Ti 2.540 7.445 43.488", "Si -0.789 3.012 44.075", "Si 2.702 7.364 38.776", "Si 4.230 6.866 41.466", "Si -2.454 3.550 41.459", "Ti 3.707 5.087 39.501", "Ti 1.436 4.132 43.487", "Si 3.653 5.241 44.097", "Si 1.356 4.132 38.467", "Si 3.109 3.572 41.492", "Si 1.998 5.795 41.415", "Ti 0.233 6.575 39.459", "Ti -1.899 5.229 43.469", "Si 0.318 6.340 44.095", "Si -1.897 5.196 38.870", "Si -0.222 4.709 41.454", "Si -1.340 6.919 41.502", "Ti -3.572 5.789 46.301", "Si -0.236 10.231 45.693", "Ti 3.085 3.571 46.300", "Si 0.868 2.459 45.679", "Ti -0.243 4.678 46.296", "Si -2.455 3.567 45.682", "Ti 4.197 6.901 46.298", "Si 1.980 5.791 45.688", "Ti 0.867 8.009 46.302", "Si -1.352 6.896 45.689", "Ti -0.262 10.232 50.284", "Si -3.596 5.794 50.948", "Si 1.412 9.675 48.299", "Si 0.304 0.798 48.303", "Ti -3.052 7.461 53.073", "Si 0.281 0.801 52.586", "Si -3.607 5.796 55.065", "Si 0.832 2.467 55.065", "Ti 0.848 2.463 50.283", "Si 3.062 3.574 50.947", "Si -3.027 7.456 48.299", "Si 1.414 4.127 48.300", "Ti 3.606 5.241 53.073", "Si 1.391 4.130 52.585", "Si 3.051 3.577 55.065", "Si 1.942 5.796 55.065", "Ti -2.481 3.574 50.283", "Si -0.267 4.684 50.948", "Si -0.807 3.017 48.298", "Si -1.917 5.235 48.301", "Ti 0.277 6.351 53.073", "Si -1.939 5.241 52.586", "Si -0.278 4.686 55.065", "Si -1.388 6.906 55.065", "Ti 1.958 5.793 50.283", "Si 4.173 6.904 50.948", "Si 3.632 5.238 48.300", "Si 2.521 7.456 48.302", "Ti -0.833 3.022 53.073", "Si 2.501 7.460 52.585", "Si 4.161 6.906 55.065", "Si -2.498 3.576 55.065", "Ti -1.371 6.903 50.283", "Si 0.843 8.014 50.947", "Si 0.301 6.346 48.299", "Si -0.809 8.566 48.301", "Ti 1.387 9.680 53.073", "Si -0.828 8.570 52.585", "Si 0.832 8.016 55.065", "Si -0.278 10.235 55.065"]}, "notes_on_the_results": {"warnings": ["At the interface r²SCAN puts N 0.58 eV lower as an interstitial, so the main values aren't those of its lowest site.", "Inside Si₀.₅Ge₀.₅, r²SCAN puts N 0.73 eV lower as an interstitial, so the main value from there isn't counted from its lowest site.", "Inside C49-TiSi₂, r²SCAN puts N 0.68 eV lower as an interstitial, so the main value from there isn't counted from its lowest site."]}, "run_times": ["r²SCAN relaxation in our DFT code, 48 runs (176 to 177 atoms): 248 to 888 s each on 16 vCPUs (AMD EPYC, Intel Xeon).", "search of the dopant's sites with the learned potential PET-MAD (176 atoms): 1,282 s on 16 vCPUs (AMD EPYC).", "r²SCAN single point in our DFT code, 34 runs (2 to 177 atoms): 5 to 613 s each on 16 vCPUs (AMD EPYC).", "r²SCAN relaxation in our DFT code, 8 runs (176 to 352 atoms): 294 to 597 s each on 32 vCPUs (AMD EPYC).", "r²SCAN single point in our DFT code, 7 runs (176 to 352 atoms): 255 to 662 s each on 32 vCPUs (AMD EPYC).", "HSE06 single point in our DFT code, 6 runs (176 to 177 atoms): 256 to 535 s each on 60 vCPUs (AMD EPYC, Intel Xeon).", "HSE06 single point in our DFT code, 6 runs (176 to 177 atoms): 143 to 216 s each on 32 vCPUs (AMD EPYC).", "HSE06 single point in our DFT code, 2 runs (2 atoms): 6 to 7 s each on 16 vCPUs (AMD EPYC).", "r²SCAN band edges of a bulk crystal in our DFT code, 2 runs (4 atoms): 8 to 9 s each on 16 vCPUs (AMD EPYC).", "HSE06 band edges of a bulk crystal in our DFT code (4 atoms): 20 s on 16 vCPUs (AMD EPYC)."]}